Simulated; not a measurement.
{"formula": "Rb2BaZn2Se4", "space_group": "C2/m", "property": "refractive index and optical absorption", "method": {"name": "r²SCAN+rVV10 by independent particles, moved to HSE06's gap, without excitons, local fields, phonons or spin–orbit coupling", "program": "dft", "known_error": "In our tests on 54 crystals with direct gaps over 1.2 eV, it missed the refractive index measured below the gap by 3% on average, while Abbe numbers were about a quarter too high, and absorption near the edge was often only half the measured."}, "notes": ["The onsets share the error of HSE06's gap. In our tests on 150 semiconductors to which it gave 1 to 4 eV, HSE06 missed the measured gap by 0.3 eV on average, and was up to about 1 eV too narrow in ionic ones.", "The remaining notes are on the crystal's structure and ground state.", "The gap in r²SCAN+rVV10 is typically 20 to 30% too narrow, by our tests."], "values": {"refractive_index_at_long_wavelengths": 2.17, "electronic_permittivity": 4.69, "refractive_index_at_589_nm": 2.29, "refractive_index_at_589_nm_by_polarisation": {"at 4° from c": 2.26, "nearly perpendicular to the bc plane": 2.3, "along b": 2.31}, "birefringence_at_long_wavelengths": 0.048, "birefringence_at_589_nm": 0.049, "abbe_number": null, "onset_of_direct_absorption_at_1_per_μm_eV": 2.77, "onset_above_band_gap_eV": 0.3, "onset_of_direct_absorption_at_10_per_μm_eV": 3.74, "direct_absorption_at_589_nm_per_μm": 0, "efficiency_of_an_ideal_solar_cell_0.5_μm_thick_by_direct_absorption_percent": 7.5}, "structure": {"cell": {"a": 16.816, "b": 4.267, "c": 8.459, "beta": 113.38}, "sites": [["Rb", "4i", 0.1251, 0, 0.5539], ["Ba", "2a", 0, 0, 0], ["Zn", "4i", 0.3271, 0, 0.033], ["Se", "4i", 0.2127, 0, 0.1562], ["Se", "4i", 0.4708, 0, 0.2518]], "relaxed_in": "r²SCAN+rVV10", "starting_structure": "a calculated one from the Alexandria database"}, "ground_state": {"method": "r²SCAN+rVV10", "program": "dft", "energy_above_hull_meV_per_atom": 40, "magnetic_order": "none"}, "notes_on_the_results": {"notes": ["Every transition is moved up by 0.56 eV, which makes the least direct gap 2.57 eV, as in HSE06. The band gap in HSE06 is 2.46 eV, and without phonons nothing is absorbed between the two.", "The transition across r²SCAN+rVV10's least direct gap, at Γ, is weak: its Kane energy 2|p|²/m is 0.86 eV, as a mean over polarisations. The first transition at that point whose mean Kane energy is 1 eV or more lies 0.18 eV higher.", "Some polarisation reaches 1 per μm at 2.62 eV, and at 3.04 eV all of them do, a spread of 0.42 eV. The first polarisation lies along b and the last nearly perpendicular to the bc plane, 90° apart.", "Up to 10 eV, the mean ε₂, smoothed by 0.1 eV, has a peak of 7.0 at 5.9 eV.", "The mean index rises by 0.1256 from 656 to 486 nm, for an Abbe number of 10.3, which doesn't count, since the crystal absorbs at or near those wavelengths.", "Sunlight (AM1.5G) offers 6.7 mA/cm² above the band gap of 2.46 eV, of which a film 500 nm thick on a mirror, with no reflection at its front, absorbs 3.8 by direct transitions. With only the radiative loss of a perfect absorber with that gap, a film's efficiency would be 7.5%."]}, "run_times": {"this_property": ["HSE06 single point with band energies (9 atoms, 36 k-points, bands at 5 k-points): 25 s on 16 vCPUs (Intel Xeon).", "r²SCAN+rVV10 single point with independent-particle optics (9 atoms, 64 k-points, 32-point k-mesh for the optics, 112 bands, k·p interpolation between the k-points): 23 s on 4 vCPUs (AMD EPYC).", "r²SCAN+rVV10 single point with independent-particle optics (9 atoms, 64 k-points, 1 k-point for the optics, 23 empty bands): 19 s on 4 vCPUs (AMD EPYC).", "Together these used 9.5 vCPU-minutes."]}}